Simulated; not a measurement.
{"formula": "FeAs4", "space_group": "C222_1", "property": "point defect", "of": {"defect": "C on As's site", "site": ["As", "8c", 0.2189, 0.4772, 0.7022]}, "method": {"name": "r²SCAN supercell at one k-point, searched from several starting structures in PBEsol, corrected for its size, and set against HSE06's band edges", "program": "VASP 6.6.1, with our DFT code for the band edges and the permittivity, and pydefect 0.10.1 for the correction", "known_error": "Twenty-four acceptors' levels were 0.26 eV from measured ones on average, and mostly too deep; formation energies were 0.5 eV off for Schottky and Frenkel pairs, nearly all in halides, and a like calculation of neutral oxygen vacancies was 0.8 eV off."}, "notes": ["Charges from +1 to −1 were calculated, in a supercell of 60 atoms whose images lie 11.0 Å apart. There, at one mean-value k-point, away from Γ, VASP relaxed nine defect structures with PBEsol, and then, with r²SCAN, the best at each charge that the defect held. A relaxation stops, often at its first step in the second functional, once it is predicted to gain under 4 meV more in the first or 8 meV in the second, and that gain is counted. One that runs out of steps may have up to 50 meV left. The size correction (after Kumagai and Oba) uses a static permittivity of 28 to 33 by axis. Of two sites it is on the one that is lowest at a charge of −1, by 1.13 eV in PBEsol. Its other charges were started only there, and on another site its levels may differ.", "This method can miss carriers that trap themselves on low-spin Co in its oxides, so it may miss one on Fe here, and a shallow level may in truth be deep.", "Only the nearest neighbours are listed, so longer bonds may be left out. HSE06 may make the gap of a non-magnetic compound of Fe far too wide, as it does pyrite's by over 1 eV, so levels may lie nearer one edge or both than is given. The edges' error also passes into the formation energies of charged states, and of those with a shallow or localised carrier.", "The remaining notes are on the crystal's structure and ground state.", "r²SCAN puts the magnetic metals Cr, Fe and Co too low in energy beside many of their compounds, so one that has been made can seem unstable, most of all where that element is among its competing phases."], "caution": "Some of these results are doubtful; see the notes after them.", "structure": {"cell": {"a": 5.389, "b": 10.97, "c": 5.931}, "sites": [["Fe", "4b", 0, 0.1787, 0.25], ["As", "8c", 0.1815, 0.1881, 0.6242], ["As", "8c", 0.2189, 0.4772, 0.7022]], "relaxed_in": "r²SCAN", "starting_structure": "a calculated one from the Alexandria database"}, "values": {"host_band_gap_eV": 1.5, "stable_charges": [0, -1], "transition_levels": [{"charges": "0/-1", "above_valence_band_eV": 0.02, "below_conduction_band_eV": 1.48, "kind": "shallow acceptor"}], "formation_energy_with_fermi_level_at_valence_band_top_eV": {"0": 3.69, "-1": 3.7}, "formation_energy_with_fermi_level_in_mid_gap_eV": 2.96, "growth_for_these_energies": {"favours_the_defect": "most", "chemical_potentials_from_elements_at_0_K_eV": {"C": 0.0, "As": 0.0}, "in_equilibrium_with": ["the phases into which the crystal would decompose, in its place", "elemental As", "elemental C"]}}, "ground_state": {"method": "r²SCAN", "program": "our DFT code", "energy_above_hull_meV_per_atom": 30, "magnetic_order": "none"}, "notes_on_the_results": {"notes": ["Aligned by the mean electrostatic potential, HSE06's valence-band top lies 0.58 eV below r²SCAN's, and its conduction-band bottom 0.36 eV above r²SCAN's, whose gap is 0.55 eV with the supercell's settings. Unless it is said below, a deep level stays put while those edges move, so its depth changes by that edge's shift.", "The level (0/−1) is shallow: no deeper state of its hole was found by a search that began in PBEsol, and a hydrogen-like model with a calculated band mass of 1.1 free-electron masses binds it by roughly 0.016 eV.", "At a charge of −1, it has 3 As at 2.04 to 2.26 Å and 1 Fe at 2.16 Å, where As had 1 Fe at 2.30 Å and 3 As at 2.43 to 2.59 Å.", "These energies put the crystal 30 meV per atom above its competing phases of other formulas, so it is taken as level with them, which narrows the chemical potentials' range or fixes them.", "The remaining notes are on the crystal's structure and ground state.", "Another structure of this formula, one built by analogy with a form of FeP₄, in space group C2/c, lies 13 meV per atom below the crystal.", "At its size, the gap in r²SCAN is typically 20 to 40% too narrow, by our tests, and can be under half the real one."]}, "run_times": {"this_property": ["Our DFT code, r²SCAN single point (10 atoms, 72 k-points): 19 s on 4 vCPUs (Intel Xeon).", "Our DFT code, HSE06 single point with band energies (10 atoms, 90 k-points, bands at 10 k-points): 3.8 min on 16 vCPUs (Intel Xeon).", "Our DFT code, r²SCAN single point with band energies (10 atoms, 135 k-points, bands at 4 k-points): 19 s on 4 vCPUs (Intel Xeon).", "Our DFT code, r²SCAN DFPT Γ-point phonons, permittivity and Born charges with their ground state (10 atoms, 240 k-points, further k-points of its own for the field's response): 72 s on 16 vCPUs (Intel Xeon).", "pydefect, finite-size charge corrections, 8 runs: 2 to 3 s each on 4 vCPUs (AMD EPYC), summing to 23 s.", "Its runs, timed or not, include those on the perfect crystal, and any on an element, but not those behind its hull of competing phases."]}}